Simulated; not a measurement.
{"formula": "CuCrHfS4", "space_group": "P2", "property": "effective masses", "method": {"name": "r²SCAN without spin–orbit coupling or phonons, as the bare bands' conductivity masses, averaged over each edge's carriers at 300 K", "program": "The DFT code and BoltzTraP2 26.3.1", "known_error": "We have no test on magnets, whose masses depend strongly on the functional."}, "notes": ["A carrier's mass is the harmonic mean over directions.", "The distance to the next band is the least at one k-point, among the states within 0.1 eV of the edge.", "The moments are held in their order, which a real crystal may have lost at 300 K. Another order, even of nearly the same energy, can halve or double a heavy mass.", "The remaining notes are on the crystal's structure and ground state.", "r²SCAN can choose the wrong magnetic order, or give one to a crystal that really has none."], "caution": "Some of these results are doubtful; see the notes after them.", "structure": {"cell": {"a": 5.972, "b": 7.187, "c": 6.088, "beta": 97.27}, "sites": [["Cu", "1a", 0, 0, 0], ["Cu", "1a", 0, 0.4552, 0], ["Cr", "1c", 0.5, 0.0708, 0], ["Cr", "1d", 0.5, 0.3263, 0.5], ["Hf", "1c", 0.5, 0.5593, 0], ["Hf", "1d", 0.5, 0.8334, 0.5], ["S", "2e", 0.2572, 0.5654, 0.311], ["S", "2e", 0.2571, 0.828, 0.8135], ["S", "2e", 0.264, 0.3089, 0.7999], ["S", "2e", 0.2699, 0.0829, 0.2981]], "relaxed_in": "r²SCAN", "starting_structure": "a calculated one from the Alexandria database"}, "values": {"electron_mass_mₑ": 1.2, "electron_masses_by_direction_mₑ": {"at 16° from c": 1.0, "along b": 1.1, "at 16° from the normal to the bc plane": 1.9}, "electron_density_of_states_mass_mₑ": 1.2, "effective_density_of_conduction_states_at_300_K_per_cm3": 3.4e+19, "distance_to_the_next_conduction_band_of_its_spin_eV": 0.02, "hole_mass_mₑ": 1.2, "hole_masses_by_direction_mₑ": {"at 11° from a": 0.65, "at 11° from the normal to the ab plane": 2.3, "along b": 2.3}, "hole_density_of_states_mass_mₑ": 2.1, "effective_density_of_valence_states_at_300_K_per_cm3": 7.5e+19, "distance_to_the_next_valence_band_of_its_spin_eV": 0.05}, "ground_state": {"method": "r²SCAN", "program": "dft", "energy_above_hull_meV_per_atom": 81, "magnetic_order": "antiferromagnetic"}, "notes_on_the_results": {"notes": ["The gap of these bands, 0.86 eV, is well under HSE06's, 1.58, but HSE06 can overstate the gaps of such compounds, so either may be the nearer.", "The magnetic cell is twice as large as the crystal's primitive cell. That folds the bands, so the next band can be the same one, brought from another wavevector.", "The remaining notes are on the crystal's structure and ground state.", "The crystal lies 81 meV per atom above another structure of this formula, one from the Materials Project in space group Imma.", "Without a U, the gap in r²SCAN of a compound with moments on an open d shell can be several times too narrow."]}, "run_times": {"this_property": ["r²SCAN single point with band energies, 6 runs (28 atoms, 80 k-points, spin-polarised): from 34 s (bands at 1 k-point) to 3.6 min (bands at 320 k-points) on 16 vCPUs, summing to 14 min.", "BoltzTraP2, band interpolation and Boltzmann transport (28 atoms, 14 bands, 525 irreducible k-points): 5 s on 4 vCPUs (AMD EPYC).", "Together these used 3.6 vCPU-hours."]}}